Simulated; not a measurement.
{"material": "TiP on SiGe(110)", "family": "metallic compounds on silicon and germanium", "design": {"semiconductor": "SiGe", "face": "(110)", "contact": "TiP"}, "name": "TiP on SiGe(110)", "semiconductor": "SiGe", "semiconductor_face": "(110)", "contact": "TiP", "contact_structure": "relaxed from COD 9008969", "contact_space_group": "P6_3/mmc", "spin": "none, so any magnetic order is left out", "terminating_element": null, "segregated_element": null, "method": "Periodic cells of alternating semiconductor and contact, each with two interfaces and its own orientation of the contact, which takes the strain. The learned potential PET-MAD chose each cell's endings and arrangement. Our DFT code then relaxed all but the semiconductor's middle in r²SCAN (PAW, 480 eV). A barrier joins r²SCAN's Fermi level to the bulk's HSE06 band edges through the electrostatic potential in that middle, with spin–orbit coupling in the valence edge. It and the interface energy are means of the cell's two interfaces. The interface energy is against the bulk semiconductor and the strained contact, whose strain energy is the learned potential's, at the chemical potentials given, which are in the middle of any range that is left free, and against the pure element for any added atoms. That with no reservoir has each cell at the potentials that favour it least, of those that the two crystals allow. A relaxation has settled once its forces are under 0.12 eV/Å and the next step promises under 0.03 eV, or once they are under 0.35 eV/Å and two steps have gained under 0.03 eV.", "check_against_measurements": {"summary": "This method failed its comparison with measurements on such contacts. Against published barriers of 12 compound contacts on Si and Ge, half of them sputtered nitrides and most with one reading, it was 0.30 eV off (root mean square). The difference between two contacts was 0.36 eV off, which is worse than the 0.26 eV of predicting none, and had the right sign in only 7 of 18 pairs that differ by 0.2 eV or more. Three of the nitrides, including the worst miss, had an amorphous layer at the interface, which the calculation lacks, but it fails without them too. SiGe and interface energies are unchecked. So these values are this method's, and aren't known to be a real contact's.", "properties": {}}, "notes": ["every interface is clean and at 0 K; the search lets the outer 3 to 4 Å of each crystal mix, which for a reactive metal can take up most or all of the contact, as that may be only 11 Å thick", "the search is short and can miss the lowest arrangement, and the barriers have no image lowering or band bending", "the k-mesh is shifted to leave out the zone's centre, so states at a band's very edge aren't sampled; a negative barrier means that the Fermi level lies in the band, and its size is rough", "VASP supplied the band edges' small steps from the k-mesh to the true extrema, and the spin–orbit shift", "SiGe is an ordered crystal, which stands for the alloy with equal parts"], "electron_barrier_eV": 0.68, "hole_barrier_eV": 0.36, "hse06_band_gap_eV": 1.03, "interface_energy_J_per_m2": 1.32, "interface_energy_with_no_reservoir_J_per_m2": 2.3, "values_are": "means over the cells", "cells_without_a_result": 0, "barrier_standard_error_eV": 0.1, "barrier_standard_error_is": "from the 0.14 eV by which such a contact's cells usually scatter", "chemical_potentials_against_the_elements_eV": {"Si": 0.01, "Ge": 0.01, "Ti": -1.32, "P": -1.32}, "cells": [{"contact_face": "(0001)", "contact_strains_percent": [6.1, -3.3], "area_angstrom2": 108.7, "formula": "Ge66P70Si65Ti80", "electron_barrier_eV": 0.65, "hole_barrier_eV": 0.39, "interface_energy_J_per_m2": 1.27, "rough_electron_barriers_at_the_semiconductors_upper_and_lower_faces_from_the_field_in_its_middle_eV": [0.7, 0.6], "k_mesh": [4, 2, 1], "largest_force_eV_per_angstrom": 0.099, "relaxation_settled": true, "thickest_mixed_layer_angstrom": 0.0, "contact_atoms": 150, "contact_atoms_over_3.6_angstrom_from_the_semiconductors": 117, "structure_from_the_learned_potential": {"lattice_angstrom": [[3.921, 5.545, 0.0], [-11.762, 11.089, 0.0], [1.914, -2.832, 47.663]], "species": ["Ti", "Ti", "Ti", "Ti", "Ti", "Ti", "Ti", "Ti", "Ti", "Ti", "P", "P", "P", "P", "P", "P", "P", "P", "P", "P", "Ti", "Ti", "Ti", "Ti", "Ti", "Ti", "Ti", "Ti", "Ti", "Ti", "Ge", "Ge", "Si", "Si", "Ge", "Ge", "Si", "Si", "Si", "Ge", "Ge", "Ge", "Si", "Si", "Ge", "Ge", "Ge", "Si", "Ge", "Si", "Si", "Si", "Si", "Si", "Ge", "Si", "Ge", "Si", "Ge", "Ge", "Ge", "Si", "Si", "Si", "Si", "Si", "Ge", "Ge", "Ge", "Ge", "Ge", "Si", "Si", "Si", "Si", "Si", "Ge", "Ge", "Ge", "Ge", "Ge", "Si", "Si", "Si", "Si", "Si", "Ge", "Ge", "Ge", "Ge", "Ge", "Si", "Si", "Si", "Si", "Si", "Ge", "Ge", "Ge", "Ge", "Ge", "Si", "Si", "Si", "Si", "Si", "Ge", "Ge", "Ge", "Ge", "Ge", "Si", "Si", "Si", "Si", "Si", "Ge", "Ge", "Ge", "Ge", "Ge", "Si", "Si", "Si", "Si", "Si", "Ge", "Ge", "Ge", "Ge", "Ge", "Ge", "Ge", "Si", "Si", "Ge", "Si", "Ge", "Ge", "Si", "Si", "Si", "Si", "Ge", "Si", "Ge", "Ge", "Ge", "Ge", "Si", "Si", "Ge", "Ge", "Si", "Si", "Ge", "Si", "Si", "Ge", "Ge", "Si", "Ti", "Ti", "Ti", "Ti", "Ti", "Ti", "Ti", "Ti", "Ti", "Ti", "P", "P", "P", "P", "P", "P", "P", "P", "P", "P", "Ti", "Ti", "Ti", "Ti", "Ti", "Ti", "Ti", "Ti", "Ti", "Ti", "P", "P", "P", "P", "P", "P", "P", "P", "P", "P", "Ti", "Ti", "Ti", "Ti", "Ti", "Ti", "Ti", "Ti", "Ti", "Ti", "P", "P", "P", "P", "P", "P", "P", "P", "P", "P", "Ti", "Ti", "Ti", "Ti", "Ti", "Ti", "Ti", "Ti", "Ti", "Ti", "P", "P", "P", "P", "P", "P", "P", "P", "P", "P", "Ti", "Ti", "Ti", "Ti", "Ti", "Ti", "Ti", "Ti", "Ti", "Ti", "P", "P", "P", "P", "P", "P", "P", "P", "P", "P", "Ti", "Ti", "Ti", "Ti", "Ti", "Ti", "Ti", "Ti", "Ti", "Ti", "P", "P", "P", "P", "P", "P", "P", "P", "P", "P"], "cartesian_positions_angstrom": [[-2.971, 6.818, -16.556], [0.577, 6.216, -16.525], [-6.481, 7.39, -16.516], [-1.005, 9.61, -16.526], [-1.417, 3.413, -16.513], [-4.53, 10.199, -16.5], [-9.658, 13.95, -16.495], [-6.102, 13.441, -16.483], [-11.614, 11.206, -16.471], [-8.064, 10.697, -16.465], [-1.079, 7.518, -15.239], [-4.586, 8.147, -15.194], [0.435, 4.166, -15.183], [-3.036, 4.793, -15.186], [-7.797, 14.672, -15.13], [-8.132, 8.624, -15.123], [-2.635, 10.932, -15.127], [2.404, 6.892, -15.076], [-6.19, 11.455, -15.06], [-9.781, 11.944, -15.048], [-2.665, 8.846, -13.935], [0.76, 8.293, -13.922], [-6.242, 9.397, -13.835], [-9.816, 9.843, -13.849], [-4.645, 6.158, -13.864], [-1.155, 5.507, -13.861], [2.281, 4.769, -13.818], [0.295, 2.229, -13.791], [-4.263, 12.157, -13.767], [-7.909, 12.68, -13.747], [-1.042, 7.555, -12.092], [-4.332, 9.888, -11.997], [-3.51, 7.53, -11.988], [-6.025, 7.625, -12.014], [-7.996, 10.192, -12.018], [-3.843, 4.431, -11.938], [-5.882, 13.71, -11.914], [-9.619, 13.831, -11.9], [-1.616, 2.992, -11.893], [-7.726, 15.475, -11.846], [0.311, 4.496, -11.842], [2.06, 7.101, -9.858], [-4.058, 10.968, -9.864], [-7.858, 11.15, -9.853], [-9.763, 12.596, -9.803], [-5.888, 12.527, -9.81], [-5.991, 6.761, -9.796], [-11.709, 11.187, -9.795], [-1.954, 6.854, -9.803], [-3.949, 5.43, -9.772], [0.142, 5.612, -9.744], [-5.946, 8.241, -7.887], [-1.987, 8.303, -7.881], [-5.882, 13.897, -7.848], [-7.84, 9.718, -7.894], [-9.758, 13.917, -7.815], [-7.812, 15.314, -7.842], [-1.893, 2.808, -7.827], [-3.992, 9.627, -7.878], [0.061, 4.209, -7.794], [-3.91, 4.094, -7.803], [-7.827, 11.082, -5.901], [-3.939, 5.537, -5.882], [-3.947, 11.052, -5.912], [-11.737, 11.11, -5.865], [0.014, 5.583, -5.852], [-5.878, 12.482, -5.895], [-1.975, 6.93, -5.894], [-5.913, 6.907, -5.888], [-9.771, 12.486, -5.883], [1.991, 6.947, -5.878], [-5.881, 13.861, -3.921], [-1.96, 8.317, -3.921], [-5.881, 8.317, -3.921], [-9.802, 13.861, -3.921], [-1.96, 2.772, -3.921], [-7.841, 9.703, -3.921], [-3.921, 4.158, -3.921], [-3.921, 9.703, -3.921], [-7.841, 15.248, -3.921], [0.0, 4.158, -3.921], [-7.841, 11.089, -1.96], [-3.921, 5.545, -1.96], [-3.921, 11.089, -1.96], [0.0, 0.0, -1.96], [0.0, 5.545, -1.96], [-5.881, 12.475, -1.96], [-1.96, 6.931, -1.96], [-5.881, 6.931, -1.96], [-9.802, 12.475, -1.96], [1.96, 6.931, -1.96], [-5.881, 13.861, 0.0], [-1.96, 8.317, 0.0], [-5.881, 8.317, 0.0], [-9.802, 13.861, 0.0], [-1.96, 2.772, 0.0], [-7.841, 9.703, 0.0], [-3.921, 4.158, 0.0], [-3.921, 9.703, 0.0], [-7.841, 15.248, 0.0], [0.0, 4.158, 0.0], [-7.841, 11.089, 1.96], [-3.921, 5.545, 1.96], [-3.921, 11.089, 1.96], [-11.762, 11.089, 1.96], [0.0, 5.545, 1.96], [-5.881, 12.475, 1.96], [-1.96, 6.931, 1.96], [-5.881, 6.931, 1.96], [-9.802, 12.475, 1.96], [1.96, 6.931, 1.96], [-5.881, 13.861, 3.921], [-1.96, 8.317, 3.921], [-5.881, 8.317, 3.921], [1.96, 2.772, 3.921], [-1.96, 2.772, 3.921], [-7.841, 9.703, 3.921], [-3.921, 4.158, 3.921], [-3.921, 9.703, 3.921], [-7.841, 15.248, 3.921], [0.0, 4.158, 3.921], [-7.817, 11.106, 5.865], [-3.937, 5.524, 5.917], [-3.909, 11.079, 5.908], [-11.761, 11.124, 5.858], [-0.039, 5.515, 5.884], [-5.855, 12.487, 5.885], [-1.984, 6.927, 5.897], [-5.88, 6.937, 5.893], [-9.772, 12.478, 5.868], [1.917, 6.908, 5.887], [-0.037, 4.001, 7.752], [-7.804, 15.306, 7.812], [-9.745, 13.88, 7.812], [-5.855, 13.923, 7.817], [-7.82, 9.765, 7.842], [-5.889, 8.349, 7.847], [-3.922, 9.712, 7.903], [-3.963, 4.141, 7.91], [-2.041, 2.705, 7.885], [-1.987, 8.277, 7.896], [-0.042, 5.31, 9.694], [-11.675, 11.184, 9.759], [1.871, 6.754, 9.781], [-7.802, 11.182, 9.794], [-1.933, 6.805, 9.805], [-5.896, 6.975, 9.805], [-5.856, 12.596, 9.802], [-9.725, 12.625, 9.842], [-3.952, 11.138, 9.869], [-3.982, 5.524, 9.903], [-7.756, 9.924, 11.842], [-7.591, 15.621, 11.848], [-9.478, 14.026, 11.883], [-5.761, 13.863, 11.885], [0.186, 4.391, 11.924], [-5.952, 8.134, 11.907], [-1.342, 7.753, 11.938], [-4.068, 10.118, 12.011], [-4.246, 4.473, 12.034], [1.058, 6.987, 12.067], [-4.04, 12.629, 13.735], [-7.595, 13.278, 13.77], [-4.406, 6.532, 13.794], [-2.322, 9.328, 13.79], [2.579, 5.421, 13.818], [-9.52, 10.274, 13.817], [-5.93, 9.797, 13.838], [-0.707, 6.063, 13.86], [-2.755, 3.24, 13.876], [0.764, 2.738, 13.929], [-5.911, 11.896, 15.033], [-9.402, 12.39, 15.066], [-2.678, 5.323, 15.073], [-2.343, 11.373, 15.065], [-1.123, 1.922, 15.124], [-4.242, 8.566, 15.094], [-7.838, 9.075, 15.117], [-7.475, 15.218, 15.145], [-0.702, 8.068, 15.176], [0.825, 4.722, 15.235], [-7.741, 11.153, 16.452], [-4.203, 10.631, 16.451], [-6.142, 7.839, 16.46], [-4.559, 4.582, 16.475], [-11.254, 11.711, 16.485], [-5.795, 13.904, 16.468], [-2.606, 7.317, 16.481], [-1.076, 3.986, 16.504], [-9.291, 14.442, 16.505], [0.936, 6.771, 16.529], [0.599, 2.665, 18.046], [2.573, 5.436, 18.043], [-0.959, 6.023, 18.044], [-2.921, 3.266, 18.045], [-2.522, 9.364, 18.014], [-6.058, 9.883, 18.008], [-4.483, 6.582, 18.022], [-4.103, 12.652, 18.005], [-7.637, 13.18, 18.023], [-9.592, 10.417, 18.022], [-1.051, 3.976, 19.598], [0.912, 6.748, 19.595], [-2.618, 7.314, 19.585], [-4.582, 4.542, 19.588], [-4.192, 10.623, 19.574], [-7.721, 11.156, 19.581], [-6.154, 7.852, 19.575], [-5.762, 13.931, 19.578], [-9.288, 14.488, 19.591], [-11.244, 11.716, 19.594], [0.827, 4.696, 20.931], [-1.134, 1.923, 20.932], [-0.744, 8.035, 20.927], [-2.706, 5.264, 20.928], [-2.32, 11.355, 20.921], [-5.847, 11.892, 20.919], [-4.279, 8.582, 20.919], [-7.809, 9.118, 20.92], [-7.411, 15.215, 20.926], [-9.37, 12.443, 20.928], [0.744, 2.646, 22.266], [2.704, 5.418, 22.266], [-0.827, 5.985, 22.265], [-2.787, 3.213, 22.266], [-2.402, 9.31, 22.261], [-5.932, 9.852, 22.259], [-4.362, 6.539, 22.262], [-3.972, 12.624, 22.26], [-7.494, 13.171, 22.263], [-9.456, 10.398, 22.262], [-0.92, 3.941, 23.822], [1.04, 6.713, 23.822], [-2.496, 7.27, 23.821], [-4.456, 4.498, 23.821], [-4.069, 10.586, 23.82], [-7.593, 11.132, 23.82], [-6.029, 7.814, 23.82], [-5.632, 13.905, 23.821], [-9.154, 14.464, 23.822], [-11.114, 11.691, 23.821], [0.742, 2.645, 25.374], [2.701, 5.418, 25.374], [-0.83, 5.986, 25.374], [-2.79, 3.214, 25.374], [-2.405, 9.312, 25.376], [-5.935, 9.852, 25.377], [-4.365, 6.539, 25.377], [-3.976, 12.624, 25.378], [-7.498, 13.171, 25.376], [-9.458, 10.399, 25.376], [0.825, 4.694, 26.712], [-1.135, 1.922, 26.712], [-0.747, 8.036, 26.714], [-2.706, 5.263, 26.715], [-2.322, 11.355, 26.718], [-5.851, 11.89, 26.721], [-4.282, 8.584, 26.719], [-7.809, 9.118, 26.719], [-7.412, 15.213, 26.714], [-9.372, 12.441, 26.716], [-1.05, 3.974, 28.046], [0.909, 6.746, 28.043], [-2.623, 7.316, 28.05], [-4.584, 4.544, 28.05], [-4.195, 10.625, 28.063], [-7.724, 11.154, 28.06], [-6.154, 7.851, 28.061], [-5.759, 13.926, 28.058], [-9.286, 14.485, 28.049], [-11.247, 11.712, 28.047], [0.609, 2.655, 29.601], [2.566, 5.439, 29.598], [-0.963, 6.04, 29.598], [-2.926, 3.253, 29.593], [-2.527, 9.36, 29.616], [-6.062, 9.874, 29.635], [-4.488, 6.598, 29.623], [-4.094, 12.658, 29.637], [-7.624, 13.18, 29.618], [-9.6, 10.404, 29.621]]}, "structure_relaxed_in_r2scan": {"lattice_angstrom": [[3.921, 5.545, 0.0], [-11.762, 11.089, 0.0], [1.912, -2.841, 47.668]], "species": ["Ti", "Ti", "Ti", "Ti", "Ti", "Ti", "Ti", "Ti", "Ti", "Ti", "P", "P", "P", "P", "P", "P", "P", "P", "P", "P", "Ti", "Ti", "Ti", "Ti", "Ti", "Ti", "Ti", "Ti", "Ti", "Ti", "Ge", "Ge", "Si", "Si", "Ge", "Ge", "Si", "Si", "Si", "Ge", "Ge", "Ge", "Si", "Si", "Ge", "Ge", "Ge", "Si", "Ge", "Si", "Si", "Si", "Si", "Si", "Ge", "Si", "Ge", "Si", "Ge", "Ge", "Ge", "Si", "Si", "Si", "Si", "Si", "Ge", "Ge", "Ge", "Ge", "Ge", "Si", "Si", "Si", "Si", "Si", "Ge", "Ge", "Ge", "Ge", "Ge", "Si", "Si", "Si", "Si", "Si", "Ge", "Ge", "Ge", "Ge", "Ge", "Si", "Si", "Si", "Si", "Si", "Ge", "Ge", "Ge", "Ge", "Ge", "Si", "Si", "Si", "Si", "Si", "Ge", "Ge", "Ge", "Ge", "Ge", "Si", "Si", "Si", "Si", "Si", "Ge", "Ge", "Ge", "Ge", "Ge", "Si", "Si", "Si", "Si", "Si", "Ge", "Ge", "Ge", "Ge", "Ge", "Ge", "Ge", "Si", "Si", "Ge", "Si", "Ge", "Ge", "Si", "Si", "Si", "Si", "Ge", "Si", "Ge", "Ge", "Ge", "Ge", "Si", "Si", "Ge", "Ge", "Si", "Si", "Ge", "Si", "Si", "Ge", "Ge", "Si", "Ti", "Ti", "Ti", "Ti", "Ti", "Ti", "Ti", "Ti", "Ti", "Ti", "P", "P", "P", "P", "P", "P", "P", "P", "P", "P", "Ti", "Ti", "Ti", "Ti", "Ti", "Ti", "Ti", "Ti", "Ti", "Ti", "P", "P", "P", "P", "P", "P", "P", "P", "P", "P", "Ti", "Ti", "Ti", "Ti", "Ti", "Ti", "Ti", "Ti", "Ti", "Ti", "P", "P", "P", "P", "P", "P", "P", "P", "P", "P", "Ti", "Ti", "Ti", "Ti", "Ti", "Ti", "Ti", "Ti", "Ti", "Ti", "P", "P", "P", "P", "P", "P", "P", "P", "P", "P", "Ti", "Ti", "Ti", "Ti", "Ti", "Ti", "Ti", "Ti", "Ti", "Ti", "P", "P", "P", "P", "P", "P", "P", "P", "P", "P", "Ti", "Ti", "Ti", "Ti", "Ti", "Ti", "Ti", "Ti", "Ti", "Ti", "P", "P", "P", "P", "P", "P", "P", "P", "P", "P"], "cartesian_positions_angstrom": [[-2.957, 6.807, -16.562], [0.568, 6.207, -16.542], [-6.476, 7.416, -16.511], [-1.006, 9.608, -16.519], [-1.425, 3.424, -16.538], [-4.523, 10.213, -16.514], [-9.652, 13.964, -16.52], [-6.11, 13.478, -16.506], [-11.614, 11.218, -16.5], [-8.072, 10.712, -16.495], [-1.068, 7.502, -15.226], [-4.561, 8.152, -15.2], [0.443, 4.154, -15.196], [-3.039, 4.791, -15.166], [-7.797, 14.692, -15.131], [-8.128, 8.652, -15.135], [-2.629, 10.964, -15.125], [2.413, 6.88, -15.095], [-6.192, 11.485, -15.088], [-9.782, 11.961, -15.066], [-2.645, 8.876, -13.952], [0.797, 8.26, -13.935], [-6.224, 9.446, -13.876], [-9.806, 9.874, -13.864], [-4.669, 6.183, -13.828], [-1.15, 5.46, -13.87], [2.271, 4.779, -13.816], [0.283, 2.241, -13.784], [-4.316, 12.222, -13.773], [-7.942, 12.712, -13.761], [-1.078, 7.516, -12.112], [-4.349, 9.915, -11.974], [-3.53, 7.612, -11.993], [-6.074, 7.776, -11.968], [-7.963, 10.046, -11.966], [-3.853, 4.39, -11.964], [-5.861, 13.7, -11.891], [-9.598, 13.778, -11.897], [-1.642, 2.95, -11.868], [-7.723, 15.414, -11.844], [0.3, 4.433, -11.837], [2.05, 7.081, -9.843], [-4.046, 10.998, -9.826], [-7.847, 11.128, -9.823], [-9.76, 12.572, -9.79], [-5.894, 12.532, -9.778], [-5.974, 6.795, -9.783], [-11.705, 11.152, -9.798], [-1.96, 6.826, -9.81], [-3.957, 5.417, -9.792], [0.142, 5.575, -9.739], [-5.927, 8.25, -7.857], [-1.985, 8.286, -7.872], [-5.885, 13.899, -7.824], [-7.835, 9.713, -7.865], [-9.761, 13.896, -7.804], [-7.823, 15.307, -7.829], [-1.901, 2.801, -7.819], [-3.973, 9.637, -7.862], [0.06, 4.191, -7.789], [-3.92, 4.093, -7.812], [-7.828, 11.082, -5.89], [-3.939, 5.528, -5.885], [-3.943, 11.054, -5.903], [-11.745, 11.108, -5.862], [0.013, 5.574, -5.857], [-5.877, 12.482, -5.884], [-1.974, 6.921, -5.892], [-5.906, 6.906, -5.88], [-9.775, 12.48, -5.872], [1.985, 6.947, -5.874], [-5.881, 13.861, -3.921], [-1.96, 8.317, -3.921], [-5.881, 8.317, -3.921], [-9.802, 13.861, -3.921], [-1.96, 2.772, -3.921], [-7.841, 9.703, -3.921], [-3.921, 4.158, -3.921], [-3.921, 9.703, -3.921], [-7.841, 15.248, -3.921], [0.0, 4.158, -3.921], [-7.841, 11.089, -1.96], [-3.921, 5.545, -1.96], [-3.921, 11.089, -1.96], [0.0, 0.0, -1.96], [0.0, 5.545, -1.96], [-5.881, 12.475, -1.96], [-1.96, 6.931, -1.96], [-5.881, 6.931, -1.96], [-9.802, 12.475, -1.96], [1.96, 6.931, -1.96], [-5.881, 13.861, 0.0], [-1.96, 8.317, 0.0], [-5.881, 8.317, 0.0], [-9.802, 13.861, 0.0], [-1.96, 2.772, 0.0], [-7.841, 9.703, 0.0], [-3.921, 4.158, 0.0], [-3.921, 9.703, 0.0], [-7.841, 15.248, 0.0], [0.0, 4.158, 0.0], [-7.841, 11.089, 1.96], [-3.921, 5.545, 1.96], [-3.921, 11.089, 1.96], [-11.762, 11.089, 1.96], [0.0, 5.545, 1.96], [-5.881, 12.475, 1.96], [-1.96, 6.931, 1.96], [-5.881, 6.931, 1.96], [-9.802, 12.475, 1.96], [1.96, 6.931, 1.96], [-5.881, 13.861, 3.921], [-1.96, 8.317, 3.921], [-5.881, 8.317, 3.921], [1.96, 2.772, 3.921], [-1.96, 2.772, 3.921], [-7.841, 9.703, 3.921], [-3.921, 4.158, 3.921], [-3.921, 9.703, 3.921], [-7.841, 15.248, 3.921], [0.0, 4.158, 3.921], [-7.819, 11.104, 5.86], [-3.931, 5.527, 5.903], [-3.907, 11.082, 5.898], [-11.758, 11.125, 5.854], [-0.034, 5.508, 5.881], [-5.856, 12.488, 5.879], [-1.975, 6.928, 5.894], [-5.876, 6.941, 5.889], [-9.771, 12.479, 5.862], [1.921, 6.906, 5.884], [-0.032, 3.994, 7.746], [-7.804, 15.311, 7.802], [-9.738, 13.876, 7.798], [-5.861, 13.92, 7.804], [-7.824, 9.762, 7.83], [-5.882, 8.358, 7.831], [-3.908, 9.714, 7.883], [-3.948, 4.142, 7.882], [-2.028, 2.696, 7.874], [-1.968, 8.278, 7.882], [-0.018, 5.313, 9.675], [-11.665, 11.165, 9.758], [1.878, 6.75, 9.785], [-7.792, 11.159, 9.793], [-1.914, 6.81, 9.798], [-5.882, 6.984, 9.779], [-5.848, 12.588, 9.781], [-9.721, 12.625, 9.83], [-3.931, 11.137, 9.839], [-3.969, 5.527, 9.857], [-7.746, 9.879, 11.839], [-7.578, 15.581, 11.847], [-9.482, 14.016, 11.868], [-5.725, 13.806, 11.887], [0.198, 4.418, 11.932], [-5.938, 8.13, 11.896], [-1.32, 7.776, 11.926], [-4.028, 10.103, 11.989], [-4.227, 4.49, 12.004], [1.097, 7.006, 12.071], [-4.078, 12.673, 13.742], [-7.617, 13.286, 13.759], [-4.419, 6.547, 13.796], [-2.31, 9.36, 13.806], [2.558, 5.383, 13.815], [-9.545, 10.282, 13.801], [-5.893, 9.809, 13.843], [-0.7, 6.076, 13.866], [-2.749, 3.268, 13.887], [0.777, 2.73, 13.928], [-5.908, 11.899, 15.045], [-9.404, 12.381, 15.075], [-2.67, 5.336, 15.093], [-2.34, 11.394, 15.075], [-1.124, 1.903, 15.112], [-4.232, 8.581, 15.099], [-7.836, 9.094, 15.108], [-7.473, 15.201, 15.156], [-0.69, 8.073, 15.19], [0.812, 4.705, 15.235], [-7.749, 11.158, 16.468], [-4.187, 10.632, 16.476], [-6.144, 7.858, 16.471], [-4.578, 4.591, 16.492], [-11.269, 11.704, 16.5], [-5.784, 13.912, 16.487], [-2.61, 7.332, 16.495], [-1.079, 3.975, 16.523], [-9.31, 14.457, 16.523], [0.931, 6.747, 16.542], [0.591, 2.653, 18.045], [2.566, 5.43, 18.042], [-0.966, 6.021, 18.04], [-2.932, 3.254, 18.042], [-2.521, 9.371, 18.014], [-6.058, 9.893, 18.006], [-4.484, 6.591, 18.027], [-4.102, 12.664, 18.007], [-7.637, 13.185, 18.022], [-9.596, 10.419, 18.021], [-1.052, 3.971, 19.591], [0.91, 6.74, 19.588], [-2.611, 7.307, 19.584], [-4.575, 4.539, 19.582], [-4.188, 10.625, 19.569], [-7.717, 11.152, 19.572], [-6.149, 7.852, 19.572], [-5.761, 13.931, 19.575], [-9.288, 14.485, 19.587], [-11.244, 11.702, 19.59], [0.821, 4.694, 20.934], [-1.138, 1.922, 20.931], [-0.745, 8.036, 20.93], [-2.706, 5.263, 20.931], [-2.319, 11.359, 20.922], [-5.848, 11.894, 20.921], [-4.277, 8.585, 20.921], [-7.81, 9.121, 20.924], [-7.416, 15.213, 20.933], [-9.374, 12.442, 20.928], [0.732, 2.649, 22.281], [2.691, 5.424, 22.281], [-0.834, 5.989, 22.28], [-2.796, 3.216, 22.28], [-2.408, 9.317, 22.274], [-5.938, 9.857, 22.273], [-4.368, 6.543, 22.274], [-3.978, 12.628, 22.275], [-7.504, 13.173, 22.278], [-9.466, 10.404, 22.278], [-0.922, 3.942, 23.822], [1.039, 6.715, 23.822], [-2.494, 7.273, 23.82], [-4.455, 4.501, 23.82], [-4.068, 10.589, 23.82], [-7.593, 11.133, 23.82], [-6.027, 7.817, 23.82], [-5.633, 13.906, 23.821], [-9.157, 14.465, 23.823], [-11.118, 11.693, 23.822], [0.731, 2.652, 25.364], [2.691, 5.422, 25.362], [-0.833, 5.987, 25.364], [-2.792, 3.216, 25.364], [-2.405, 9.315, 25.366], [-5.936, 9.854, 25.366], [-4.365, 6.543, 25.366], [-3.979, 12.628, 25.365], [-7.503, 13.174, 25.364], [-9.466, 10.401, 25.363], [0.823, 4.695, 26.715], [-1.139, 1.923, 26.713], [-0.744, 8.036, 26.711], [-2.704, 5.265, 26.714], [-2.315, 11.357, 26.717], [-5.848, 11.891, 26.717], [-4.275, 8.583, 26.719], [-7.807, 9.12, 26.717], [-7.414, 15.212, 26.714], [-9.376, 12.441, 26.71], [-1.048, 3.972, 28.064], [0.91, 6.742, 28.057], [-2.607, 7.31, 28.065], [-4.57, 4.536, 28.06], [-4.183, 10.62, 28.065], [-7.72, 11.154, 28.062], [-6.144, 7.85, 28.068], [-5.755, 13.923, 28.063], [-9.288, 14.476, 28.058], [-11.247, 11.709, 28.056], [0.603, 2.645, 29.605], [2.561, 5.432, 29.602], [-0.96, 6.033, 29.61], [-2.931, 3.25, 29.606], [-2.518, 9.368, 29.619], [-6.059, 9.886, 29.631], [-4.484, 6.601, 29.625], [-4.095, 12.666, 29.634], [-7.628, 13.183, 29.615], [-9.598, 10.407, 29.617]]}}, {"contact_face": "(0001)", "contact_strains_percent": [6.1, -3.3], "area_angstrom2": 108.7, "formula": "Ge66P50Si67Ti60", "electron_barrier_eV": 0.71, "hole_barrier_eV": 0.33, "interface_energy_J_per_m2": 1.37, "rough_electron_barriers_at_the_semiconductors_upper_and_lower_faces_from_the_field_in_its_middle_eV": [0.77, 0.64], "k_mesh": [4, 2, 1], "largest_force_eV_per_angstrom": 0.088, "relaxation_settled": true, "thickest_mixed_layer_angstrom": 0.0, "contact_atoms": 110, "contact_atoms_over_3.6_angstrom_from_the_semiconductors": 76, "structure_from_the_learned_potential": {"lattice_angstrom": [[-7.841, 5.545, 0.0], [-3.921, -11.089, 0.0], [-2.472, -3.741, 42.072]], "species": ["Ti", "Ti", "Ti", "Ti", "Ti", "Ti", "Ti", "Ti", "Ti", "Ti", "P", "P", "P", "P", "P", "P", "P", "P", "P", "P", "Ti", "Ti", "Ti", "Ti", "Ti", "Ti", "Ti", "Ti", "Ti", "Ti", "Ge", "Ge", "Ge", "Si", "Si", "Ge", "Ge", "Si", "Si", "Si", "Ge", "Si", "Ge", "Ge", "Si", "Ge", "Si", "Ge", "Si", "Si", "Ge", "Si", "Si", "Si", "Si", "Si", "Ge", "Ge", "Ge", "Ge", "Ge", "Si", "Si", "Si", "Si", "Si", "Si", "Ge", "Ge", "Ge", "Ge", "Ge", "Si", "Si", "Si", "Si", "Si", "Ge", "Ge", "Ge", "Ge", "Ge", "Si", "Si", "Si", "Si", "Si", "Ge", "Ge", "Ge", "Ge", "Ge", "Si", "Si", "Si", "Si", "Si", "Ge", "Ge", "Ge", "Ge", "Ge", "Si", "Si", "Si", "Si", "Si", "Ge", "Ge", "Ge", "Ge", "Ge", "Si", "Si", "Si", "Si", "Si", "Ge", "Ge", "Ge", "Ge", "Ge", "Si", "Si", "Si", "Si", "Si", "Ge", "Ge", "Ge", "Ge", "Ge", "Ge", "Si", "Si", "Ge", "Ge", "Si", "Ge", "Si", "Si", "Ge", "Si", "Ge", "Ge", "Ge", "Ge", "Si", "Si", "Ge", "Si", "Si", "Ge", "Si", "Si", "Si", "Ge", "Ge", "Si", "Ge", "Si", "Ge", "Si", "Ti", "Ti", "Ti", "Ti", "Ti", "Ti", "Ti", "Ti", "Ti", "Ti", "P", "P", "P", "P", "P", "P", "P", "P", "P", "P", "Ti", "Ti", "Ti", "Ti", "Ti", "Ti", "Ti", "Ti", "Ti", "Ti", "P", "P", "P", "P", "P", "P", "P", "P", "P", "P", "Ti", "Ti", "Ti", "Ti", "Ti", "Ti", "Ti", "Ti", "Ti", "Ti", "P", "P", "P", "P", "P", "P", "P", "P", "P", "P", "Ti", "Ti", "Ti", "Ti", "Ti", "Ti", "Ti", "Ti", "Ti", "Ti", "P", "P", "P", "P", "P", "P", "P", "P", "P", "P"], "cartesian_positions_angstrom": [[-6.083, 4.087, -16.7], [-7.226, -4.772, -16.678], [-1.825, -0.334, -16.663], [-8.074, -1.448, -16.659], [-10.843, -3.627, -16.658], [-5.326, 0.746, -16.656], [-6.47, -8.125, -16.647], [-8.892, 1.875, -16.642], [-3.75, -5.853, -16.625], [-4.507, -2.562, -16.621], [-9.338, -5.072, -15.387], [-8.152, 3.782, -15.358], [-4.639, 2.628, -15.32], [-7.394, 0.41, -15.292], [-6.573, -2.862, -15.291], [-10.128, -1.732, -15.269], [-3.873, -0.674, -15.252], [-5.796, -6.265, -15.256], [-5.04, -9.612, -15.245], [-3.082, -3.974, -15.159], [-7.956, -6.509, -14.097], [-6.746, 2.306, -14.067], [-8.647, -3.201, -14.048], [-11.302, -5.49, -14.036], [-4.305, -7.761, -13.983], [-5.223, -4.368, -13.966], [-3.21, 1.216, -13.941], [-2.273, -2.014, -13.928], [-9.375, 0.163, -13.919], [-5.935, -0.977, -13.866], [-7.3, -4.705, -12.481], [-5.986, 4.001, -12.343], [-5.276, 1.277, -12.221], [-9.113, 2.1, -12.09], [-10.137, -2.828, -11.985], [-3.786, -0.96, -12.003], [-8.015, -1.298, -11.986], [-6.131, -8.367, -11.927], [-0.494, -1.173, -11.935], [-5.877, -2.777, -11.894], [-4.082, -6.521, -11.867], [-7.775, -6.802, -11.416], [-9.959, -4.109, -9.903], [-1.844, -4.212, -9.867], [-0.139, -0.024, -9.88], [-2.005, 1.458, -9.827], [-7.845, -0.194, -9.826], [-5.837, 1.144, -9.818], [-3.932, -5.417, -9.8], [-3.829, -0.108, -9.742], [-5.831, -3.929, -9.727], [-7.85, -5.294, -9.69], [-5.868, 2.761, -7.975], [-1.894, -2.839, -7.876], [-9.874, -2.787, -7.882], [-5.901, -8.254, -7.866], [-7.835, 4.148, -7.897], [-3.939, -6.876, -7.862], [-7.863, -6.869, -7.834], [-7.871, -1.451, -7.807], [-3.82, -1.437, -7.777], [-5.843, -2.702, -7.724], [-3.893, 0.023, -5.879], [-7.871, -5.533, -5.858], [-0.006, -0.018, -5.907], [-3.914, -5.539, -5.874], [-7.832, -0.005, -5.889], [-5.883, -4.179, -5.851], [-5.87, 1.406, -5.94], [-1.94, -4.172, -5.879], [-1.943, 1.416, -5.905], [-9.832, -4.151, -5.893], [-5.881, -8.317, -3.921], [-5.881, -2.772, -3.921], [-9.802, -2.772, -3.921], [-1.96, -2.772, -3.921], [-5.881, 2.772, -3.921], [-3.921, -1.386, -3.921], [-7.841, -6.931, -3.921], [-7.841, 4.158, -3.921], [-3.921, -6.931, -3.921], [-7.841, -1.386, -3.921], [-3.921, -5.545, -1.96], [-3.921, 0.0, -1.96], [-7.841, 0.0, -1.96], [-11.762, -5.545, -1.96], [-7.841, -5.545, -1.96], [-1.96, 1.386, -1.96], [-5.881, -4.158, -1.96], [-9.802, -4.158, -1.96], [-1.96, -4.158, -1.96], [-5.881, 1.386, -1.96], [-1.96, -2.772, 0.0], [-5.881, -8.317, 0.0], [-5.881, 2.772, 0.0], [-9.802, -2.772, 0.0], [-5.881, -2.772, 0.0], [-3.921, -6.931, 0.0], [-3.921, -1.386, 0.0], [-7.841, -1.386, 0.0], [-7.841, 4.158, 0.0], [-7.841, -6.931, 0.0], [-11.762, -5.545, 1.96], [-3.921, -5.545, 1.96], [-7.841, -5.545, 1.96], [-7.841, 0.0, 1.96], [-3.921, 0.0, 1.96], [-1.96, -4.158, 1.96], [-1.96, 1.386, 1.96], [-5.881, 1.386, 1.96], [-9.802, -4.158, 1.96], [-5.881, -4.158, 1.96], [-9.802, -2.772, 3.921], [-1.96, -2.772, 3.921], [-5.881, -2.772, 3.921], [-5.881, 2.772, 3.921], [-5.881, -8.317, 3.921], [-7.841, 4.158, 3.921], [-3.921, -6.931, 3.921], [-7.841, -6.931, 3.921], [-7.841, -1.386, 3.921], [-3.921, -1.386, 3.921], [-7.837, 0.038, 5.842], [-0.013, -0.036, 5.906], [-3.896, 0.013, 5.882], [-7.857, -5.588, 5.957], [-3.938, -5.53, 5.868], [-9.832, -4.195, 5.865], [-1.968, -4.156, 5.87], [-5.896, -4.174, 5.866], [-5.852, 1.407, 5.914], [-1.949, 1.406, 5.902], [-7.898, -1.486, 7.661], [-5.862, -2.698, 7.748], [-9.918, -2.732, 7.753], [-3.857, -1.368, 7.842], [-7.81, 4.103, 7.879], [-1.937, -2.8, 7.844], [-3.993, -6.857, 7.859], [-5.874, -8.322, 7.9], [-5.863, 2.71, 7.961], [-7.842, -6.927, 8.025], [-7.902, -0.253, 9.636], [-9.879, -4.036, 9.714], [-1.926, -4.261, 9.744], [-5.886, -3.889, 9.781], [-5.921, 1.098, 9.787], [-4.039, -5.398, 9.795], [-7.87, -5.276, 9.865], [-5.704, -9.746, 9.839], [-3.781, -0.045, 9.867], [-7.706, 5.412, 9.886], [-7.842, -1.27, 11.819], [-5.501, -8.396, 11.864], [-1.415, -3.343, 11.881], [-5.679, -2.674, 11.912], [-3.477, -1.222, 11.933], [-7.487, 4.082, 11.952], [-6.803, 1.631, 11.933], [-4.546, -6.151, 11.979], [-9.819, -3.274, 12.006], [-7.85, -8.075, 12.152], [-8.393, -5.344, 12.158], [-7.716, -3.058, 13.758], [-4.314, -4.104, 13.785], [-8.434, 0.482, 13.781], [-3.518, -7.588, 13.821], [-10.458, -5.209, 13.844], [-5.135, -0.769, 13.869], [-1.607, -1.786, 13.875], [-5.753, 2.683, 13.93], [-6.943, -6.335, 13.952], [-2.422, 1.508, 13.953], [-2.748, -5.55, 14.99], [-0.829, 0.077, 15.115], [-7.139, -1.101, 15.139], [-3.633, -2.211, 15.145], [-9.789, -3.323, 15.161], [-7.9, 2.317, 15.154], [-6.277, -4.426, 15.18], [-4.426, 1.11, 15.205], [-9.032, -6.587, 15.255], [-5.516, -7.773, 15.246], [-9.177, -1.402, 16.482], [-2.129, -3.662, 16.484], [-4.767, -5.862, 16.51], [-2.893, -0.326, 16.526], [-6.478, 0.808, 16.524], [-5.648, -2.528, 16.527], [-7.234, 4.167, 16.535], [-4.024, -9.205, 16.543], [-8.345, -4.717, 16.556], [-7.606, -8.089, 16.575], [-6.892, -6.198, 18.086], [-3.37, -7.303, 18.072], [-7.703, -2.848, 18.081], [-2.21, 1.55, 18.081], [-10.438, -5.082, 18.091], [-4.977, -0.65, 18.071], [-1.449, -1.771, 18.06], [-5.765, 2.674, 18.08], [-4.165, -3.984, 18.062], [-8.514, 0.46, 18.059], [-8.369, -4.741, 19.636], [-4.837, -5.858, 19.633], [-9.163, -1.415, 19.639], [-7.596, -8.076, 19.632], [-4.059, -9.182, 19.635], [-6.436, 0.796, 19.635], [-2.899, -0.32, 19.633], [-7.212, 4.125, 19.635], [-5.636, -2.529, 19.634], [-2.111, -3.642, 19.635], [-9.066, -6.629, 20.969], [-5.535, -7.741, 20.968], [-9.846, -3.303, 20.976], [-4.365, 1.128, 20.968], [-0.835, 0.025, 20.971], [-7.104, -1.09, 20.98], [-3.578, -2.201, 20.975], [-7.894, 2.242, 20.98], [-6.315, -4.416, 20.972], [-2.789, -5.522, 20.983], [-7.003, -6.298, 22.307], [-3.481, -7.408, 22.313], [-7.79, -2.979, 22.314], [-2.302, 1.47, 22.307], [-10.535, -5.187, 22.313], [-5.041, -0.755, 22.311], [-1.521, -1.853, 22.312], [-5.823, 2.577, 22.31], [-4.265, -4.082, 22.315], [-8.572, 0.355, 22.318], [-8.461, -4.862, 23.876], [-4.947, -5.968, 23.877], [-9.26, -1.536, 23.867], [-7.665, -8.172, 23.878], [-4.165, -9.28, 23.88], [-6.485, 0.693, 23.866], [-2.978, -0.398, 23.878], [-7.289, 4.024, 23.868], [-5.725, -2.636, 23.871], [-2.201, -3.731, 23.869]]}, "structure_relaxed_in_r2scan": {"lattice_angstrom": [[-7.841, 5.545, 0.0], [-3.921, -11.089, 0.0], [-2.493, -3.722, 42.072]], "species": ["Ti", "Ti", "Ti", "Ti", "Ti", "Ti", "Ti", "Ti", "Ti", "Ti", "P", "P", "P", "P", "P", "P", "P", "P", "P", "P", "Ti", "Ti", "Ti", "Ti", "Ti", "Ti", "Ti", "Ti", "Ti", "Ti", "Ge", "Ge", "Ge", "Si", "Si", "Ge", "Ge", "Si", "Si", "Si", "Ge", "Si", "Ge", "Ge", "Si", "Ge", "Si", "Ge", "Si", "Si", "Ge", "Si", "Si", "Si", "Si", "Si", "Ge", "Ge", "Ge", "Ge", "Ge", "Si", "Si", "Si", "Si", "Si", "Si", "Ge", "Ge", "Ge", "Ge", "Ge", "Si", "Si", "Si", "Si", "Si", "Ge", "Ge", "Ge", "Ge", "Ge", "Si", "Si", "Si", "Si", "Si", "Ge", "Ge", "Ge", "Ge", "Ge", "Si", "Si", "Si", "Si", "Si", "Ge", "Ge", "Ge", "Ge", "Ge", "Si", "Si", "Si", "Si", "Si", "Ge", "Ge", "Ge", "Ge", "Ge", "Si", "Si", "Si", "Si", "Si", "Ge", "Ge", "Ge", "Ge", "Ge", "Si", "Si", "Si", "Si", "Si", "Ge", "Ge", "Ge", "Ge", "Ge", "Ge", "Si", "Si", "Ge", "Ge", "Si", "Ge", "Si", "Si", "Ge", "Si", "Ge", "Ge", "Ge", "Ge", "Si", "Si", "Ge", "Si", "Si", "Ge", "Si", "Si", "Si", "Ge", "Ge", "Si", "Ge", "Si", "Ge", "Si", "Ti", "Ti", "Ti", "Ti", "Ti", "Ti", "Ti", "Ti", "Ti", "Ti", "P", "P", "P", "P", "P", "P", "P", "P", "P", "P", "Ti", "Ti", "Ti", "Ti", "Ti", "Ti", "Ti", "Ti", "Ti", "Ti", "P", "P", "P", "P", "P", "P", "P", "P", "P", "P", "Ti", "Ti", "Ti", "Ti", "Ti", "Ti", "Ti", "Ti", "Ti", "Ti", "P", "P", "P", "P", "P", "P", "P", "P", "P", "P", "Ti", "Ti", "Ti", "Ti", "Ti", "Ti", "Ti", "Ti", "Ti", "Ti", "P", "P", "P", "P", "P", "P", "P", "P", "P", "P"], "cartesian_positions_angstrom": [[-6.067, 4.08, -16.704], [-7.222, -4.792, -16.693], [-1.776, -0.367, -16.656], [-8.059, -1.485, -16.666], [-10.813, -3.64, -16.654], [-5.301, 0.725, -16.663], [-6.449, -8.129, -16.664], [-8.864, 1.85, -16.648], [-3.731, -5.874, -16.63], [-4.505, -2.572, -16.631], [-9.314, -5.076, -15.365], [-8.126, 3.757, -15.346], [-4.61, 2.612, -15.323], [-7.355, 0.379, -15.29], [-6.553, -2.889, -15.288], [-10.121, -1.745, -15.241], [-3.85, -0.69, -15.241], [-5.784, -6.274, -15.271], [-5.019, -9.631, -15.259], [-3.071, -3.976, -15.182], [-7.938, -6.506, -14.098], [-6.705, 2.283, -14.077], [-8.612, -3.189, -14.014], [-11.288, -5.514, -14.031], [-4.343, -7.794, -13.975], [-5.207, -4.402, -13.981], [-3.163, 1.217, -13.936], [-2.274, -2.036, -13.916], [-9.344, 0.188, -13.944], [-5.907, -1.025, -13.834], [-7.279, -4.725, -12.471], [-5.97, 3.98, -12.35], [-5.281, 1.199, -12.222], [-9.169, 2.11, -12.028], [-10.16, -2.812, -11.956], [-3.736, -0.951, -12.014], [-8.116, -1.222, -11.985], [-6.121, -8.372, -11.902], [-0.475, -1.185, -11.916], [-5.966, -2.768, -11.901], [-4.079, -6.551, -11.848], [-7.777, -6.825, -11.393], [-9.981, -4.112, -9.895], [-1.865, -4.201, -9.811], [-0.157, -0.035, -9.85], [-2.014, 1.468, -9.801], [-7.866, -0.188, -9.794], [-5.842, 1.126, -9.808], [-3.952, -5.414, -9.783], [-3.824, -0.11, -9.734], [-5.852, -3.918, -9.731], [-7.864, -5.291, -9.673], [-5.882, 2.764, -7.974], [-1.91, -2.83, -7.828], [-9.887, -2.786, -7.87], [-5.905, -8.246, -7.848], [-7.851, 4.148, -7.877], [-3.95, -6.866, -7.848], [-7.875, -6.87, -7.826], [-7.88, -1.46, -7.794], [-3.834, -1.433, -7.768], [-5.85, -2.707, -7.718], [-3.898, 0.025, -5.875], [-7.876, -5.528, -5.854], [-0.009, -0.013, -5.898], [-3.917, -5.535, -5.864], [-7.839, -0.008, -5.884], [-5.887, -4.18, -5.847], [-5.878, 1.403, -5.94], [-1.944, -4.178, -5.861], [-1.952, 1.416, -5.898], [-9.84, -4.15, -5.888], [-5.881, -8.317, -3.921], [-5.881, -2.772, -3.921], [-9.802, -2.772, -3.921], [-1.96, -2.772, -3.921], [-5.881, 2.772, -3.921], [-3.921, -1.386, -3.921], [-7.841, -6.931, -3.921], [-7.841, 4.158, -3.921], [-3.921, -6.931, -3.921], [-7.841, -1.386, -3.921], [-3.921, -5.545, -1.96], [-3.921, 0.0, -1.96], [-7.841, 0.0, -1.96], [-11.762, -5.545, -1.96], [-7.841, -5.545, -1.96], [-1.96, 1.386, -1.96], [-5.881, -4.158, -1.96], [-9.802, -4.158, -1.96], [-1.96, -4.158, -1.96], [-5.881, 1.386, -1.96], [-1.96, -2.772, 0.0], [-5.881, -8.317, 0.0], [-5.881, 2.772, 0.0], [-9.802, -2.772, 0.0], [-5.881, -2.772, 0.0], [-3.921, -6.931, 0.0], [-3.921, -1.386, 0.0], [-7.841, -1.386, 0.0], [-7.841, 4.158, 0.0], [-7.841, -6.931, 0.0], [-11.762, -5.545, 1.96], [-3.921, -5.545, 1.96], [-7.841, -5.545, 1.96], [-7.841, 0.0, 1.96], [-3.921, 0.0, 1.96], [-1.96, -4.158, 1.96], [-1.96, 1.386, 1.96], [-5.881, 1.386, 1.96], [-9.802, -4.158, 1.96], [-5.881, -4.158, 1.96], [-9.802, -2.772, 3.921], [-1.96, -2.772, 3.921], [-5.881, -2.772, 3.921], [-5.881, 2.772, 3.921], [-5.881, -8.317, 3.921], [-7.841, 4.158, 3.921], [-3.921, -6.931, 3.921], [-7.841, -6.931, 3.921], [-7.841, -1.386, 3.921], [-3.921, -1.386, 3.921], [-7.833, 0.032, 5.841], [-0.006, -0.032, 5.9], [-3.89, 0.01, 5.877], [-7.848, -5.582, 5.953], [-3.935, -5.52, 5.849], [-9.826, -4.196, 5.862], [-1.961, -4.162, 5.858], [-5.892, -4.167, 5.866], [-5.847, 1.4, 5.908], [-1.948, 1.403, 5.897], [-7.89, -1.483, 7.663], [-5.854, -2.696, 7.749], [-9.907, -2.73, 7.742], [-3.845, -1.372, 7.832], [-7.804, 4.097, 7.861], [-1.925, -2.809, 7.824], [-3.978, -6.858, 7.817], [-5.862, -8.318, 7.888], [-5.85, 2.713, 7.942], [-7.831, -6.92, 8.021], [-7.868, -0.243, 9.633], [-9.889, -4.024, 9.716], [-1.898, -4.252, 9.74], [-5.873, -3.896, 9.777], [-5.881, 1.103, 9.77], [-4.009, -5.4, 9.739], [-7.873, -5.261, 9.848], [-5.703, -9.728, 9.841], [-3.756, -0.07, 9.859], [-7.712, 5.42, 9.849], [-7.736, -1.248, 11.829], [-5.542, -8.369, 11.854], [-1.354, -3.298, 11.858], [-5.656, -2.702, 11.917], [-3.433, -1.287, 11.921], [-7.482, 4.105, 11.941], [-6.723, 1.621, 11.931], [-4.459, -6.2, 11.908], [-9.879, -3.292, 12.037], [-7.924, -8.058, 12.061], [-8.39, -5.293, 12.152], [-7.739, -3.049, 13.759], [-4.32, -4.094, 13.794], [-8.41, 0.501, 13.759], [-3.519, -7.569, 13.822], [-10.456, -5.238, 13.858], [-5.16, -0.761, 13.855], [-1.625, -1.793, 13.866], [-5.769, 2.666, 13.965], [-6.995, -6.361, 13.951], [-2.412, 1.485, 13.921], [-2.747, -5.543, 14.998], [-0.835, 0.065, 15.111], [-7.132, -1.093, 15.145], [-3.656, -2.204, 15.136], [-9.806, -3.319, 15.165], [-7.907, 2.313, 15.168], [-6.29, -4.433, 15.156], [-4.423, 1.1, 15.197], [-9.044, -6.597, 15.275], [-5.53, -7.784, 15.222], [-9.168, -1.388, 16.485], [-2.147, -3.634, 16.499], [-4.793, -5.868, 16.519], [-2.903, -0.339, 16.542], [-6.469, 0.822, 16.539], [-5.649, -2.532, 16.546], [-7.244, 4.155, 16.57], [-4.062, -9.208, 16.543], [-8.358, -4.722, 16.568], [-7.606, -8.104, 16.584], [-6.899, -6.198, 18.08], [-3.379, -7.298, 18.064], [-7.707, -2.847, 18.075], [-2.213, 1.55, 18.079], [-10.442, -5.079, 18.089], [-4.98, -0.649, 18.072], [-1.454, -1.769, 18.063], [-5.768, 2.672, 18.08], [-4.173, -3.98, 18.062], [-8.52, 0.467, 18.058], [-8.376, -4.743, 19.631], [-4.856, -5.862, 19.625], [-9.171, -1.418, 19.619], [-7.601, -8.073, 19.635], [-4.07, -9.181, 19.629], [-6.447, 0.794, 19.631], [-2.91, -0.32, 19.63], [-7.215, 4.122, 19.633], [-5.648, -2.529, 19.626], [-2.124, -3.646, 19.627], [-9.069, -6.627, 20.972], [-5.536, -7.738, 20.976], [-9.849, -3.302, 20.974], [-4.37, 1.131, 20.97], [-0.836, 0.026, 20.973], [-7.11, -1.089, 20.979], [-3.582, -2.199, 20.974], [-7.899, 2.243, 20.98], [-6.319, -4.414, 20.977], [-2.796, -5.524, 20.979], [-7.007, -6.293, 22.326], [-3.469, -7.404, 22.325], [-7.79, -2.974, 22.323], [-2.3, 1.472, 22.32], [-10.527, -5.185, 22.324], [-5.042, -0.753, 22.32], [-1.52, -1.85, 22.319], [-5.821, 2.58, 22.316], [-4.263, -4.079, 22.325], [-8.575, 0.357, 22.316], [-8.469, -4.858, 23.878], [-4.946, -5.97, 23.88], [-9.255, -1.529, 23.874], [-7.669, -8.171, 23.878], [-4.169, -9.284, 23.887], [-6.486, 0.696, 23.873], [-2.98, -0.394, 23.884], [-7.295, 4.025, 23.875], [-5.724, -2.635, 23.876], [-2.203, -3.726, 23.875]]}}], "notes_on_the_results": {"notes": ["the search could add or remove atoms at the chemical potentials given, as if from a reservoir, and the interface energy includes what that gained; had the two crystals been their only source, with pure elements left over, the same cells would give 2.30 J/m², or less if those elements reacted in turn"]}, "run_times": ["structure search with the learned potential PET-MAD, 2 runs (243 to 281 atoms): 959 to 1,300 s each on 16 vCPUs (AMD EPYC, Intel Xeon).", "r²SCAN relaxation in our DFT code, 2 runs (243 to 281 atoms): 269 to 676 s each on 60 vCPUs (AMD EPYC).", "r²SCAN single point in our DFT code (281 atoms): 1,248 s on 60 vCPUs (AMD EPYC).", "r²SCAN single point in our DFT code (243 atoms): 220 s on 60 vCPUs (Intel Xeon)."]}